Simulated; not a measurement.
{"material": "amorphous Si₀.₈P₀.₂O₂.₁ on GaAs", "family": "amorphous insulators on silicon, germanium and other cubic channels", "design": {"channel": "GaAs", "host": "Si", "guest": "P", "share": 0.2, "nitrogen": 0}, "what": "one periodic stack of amorphous Si₀.₈P₀.₂O₂.₁ and GaAs(001), with two interfaces", "formula": "Ga48As40O117P10Si40", "method": "A stack is periodic, with two abrupt interfaces on GaAs(001), and has no native oxide, interlayer, hydrogen or fixed charge. Both of the channel's faces end in Ga. The insulator has just enough extra anions to take the electrons of the faces' cut bonds. The insulator was melted and quenched between the faces by the learned potential PET-MAD, with every mass set to 25 u, under restraints that keep the channel whole, its back bonds free of anions, the anions apart and the film unpolarised. Then r²SCAN relaxed it for up to about eight steps at one k-point, with the channel's inner planes held, and lined up the two sides by the potentials at their atoms. The insulator's edges are medians over 6 cells of the glass alone, which PET-MAD quenched and r²SCAN relaxed. They are from PBE0 with 1/ε∞ of exact exchange, in one snapshot of PET-MAD's zero-point and 300 K vibrations. The channel's edges are HSE06's at r²SCAN's lattice, with the valence edge raised as spin–orbit coupling raises r²SCAN's. The code is our DFT code, but for the channel's lattice and spin–orbit shift and the glass's ε∞, which are VASP's.", "check_against_measurements": {"summary": "This method failed its check, against internal photoemission from one group on 12 channels and photoemission from seven groups on silicon. Between channels, a change in the insulator's conduction edge over the channel's valence edge was 0.68 eV off (root mean square), where 0.5 was allowed and predicting no change gives 0.70. A change of insulator was 0.69 eV off for electrons, against 0.64, and 0.87 for holes, against 0.92. Without silica, both were about twice as far off as predicting no change. Against internal photoemission, the conduction edges of insulators other than silica lay 0.5 eV too low on silicon, on average, and 0.5 eV too high on germanium. Barriers for holes were 0.7 eV too high on average, and Al₂O₃'s and HfO₂'s on silicon 0.9 to 2.3 eV too high. Nine of the alloy channels weren't compared, SiGe among them. The channel's gap, which the barrier for electrons subtracts, is unchecked, as are the density, the permittivity and the bonds.", "properties": {}}, "caveats": ["The potential feels no long-range field, and it sets where the ions near the interface end up, and so the interface's dipole. Melting eight pairs again in r²SCAN moved their mean barriers by up to 0.7 eV, and the standard errors leave that out.", "A stack has a gap if r²SCAN gives it over 0.3 eV at its one k-point. The others are averaged in, and the mean is unsound if they are the majority.", "By our own rule, a cell is partly crystallised if its cations' strongest Bragg peak is over half a perfect crystal's. Glassy ones have 0.15 to 0.4 of it, and some lie between.", "The hybrid's gaps of these glasses can miss those of real films by about 2 eV either way. Silica's is 9.9 eV against a measured 8.9 (Afanas'ev and Stesmans, 2000)."], "this_stack": {"electron_barrier_ev": 3.797, "hole_barrier_ev": 4.199, "r2scan_gap_at_one_k_point_ev": 0.016}, "mean_of_all_stacks": {"electron_barrier_ev": 3.661, "hole_barrier_ev": 4.335, "percent_with_a_gap": 50.0}, "partly_crystallised": false, "strongest_bragg_peak_of_the_cations": 0.193, "mean_atom_of_the_channel_faces": {"bonds_to_insulator_anions": 2.125, "bonds_to_insulator_cations": 0.125, "bonds_along_the_face": 0.0, "share_with_under_four_bonds": 0.062}, "largest_force_left_ev_angstrom": 0.153, "quench_ps": 13.8, "structure_from_learned_potential": {"lattice_angstrom": [[11.336, 0.0, 0.0], [0.0, 11.336, 0.0], [0.0, 0.0, 34.147]], "sites_fractional": [["Ga", 0.9893, 0.9871, 0.4221], ["Ga", 0.2759, 0.2698, 0.4094], ["Ga", 0.97, 0.4817, 0.4168], ["Ga", 0.272, 0.763, 0.4135], ["Ga", 0.4803, 0.9683, 0.424], ["Ga", 0.7708, 0.2582, 0.4185], ["Ga", 0.4901, 0.4799, 0.3916], ["Ga", 0.7764, 0.784, 0.4272], ["As", 0.1265, 0.3846, 0.3753], ["As", 0.3847, 0.1179, 0.3756], ["As", 0.1234, 0.8738, 0.3765], ["As", 0.3776, 0.6359, 0.3661], ["As", 0.6443, 0.3644, 0.3683], ["As", 0.8812, 0.1225, 0.3763], ["As", 0.6301, 0.8771, 0.379], ["As", 0.8726, 0.634, 0.3761], ["Ga", 0.0024, 0.251, 0.3342], ["Ga", 0.2489, 0.9999, 0.3343], ["Ga", 0.0008, 0.749, 0.3339], ["Ga", 0.2468, 0.5012, 0.3306], ["Ga", 0.5003, 0.2447, 0.3315], ["Ga", 0.7508, 0.0016, 0.335], ["Ga", 0.5137, 0.7608, 0.3313], ["Ga", 0.7595, 0.509, 0.3317], ["As", 0.125, 0.125, 0.2905], ["As", 0.375, 0.375, 0.2905], ["As", 0.125, 0.625, 0.2905], ["As", 0.375, 0.875, 0.2905], ["As", 0.625, 0.125, 0.2905], ["As", 0.875, 0.375, 0.2905], ["As", 0.625, 0.625, 0.2905], ["As", 0.875, 0.875, 0.2905], ["Ga", 0.0, 0.0, 0.249], ["Ga", 0.25, 0.25, 0.249], ["Ga", 0.0, 0.5, 0.249], ["Ga", 0.25, 0.75, 0.249], ["Ga", 0.5, 0.0, 0.249], ["Ga", 0.75, 0.25, 0.249], ["Ga", 0.5, 0.5, 0.249], ["Ga", 0.75, 0.75, 0.249], ["As", 0.125, 0.375, 0.2075], ["As", 0.375, 0.125, 0.2075], ["As", 0.125, 0.875, 0.2075], ["As", 0.375, 0.625, 0.2075], ["As", 0.625, 0.375, 0.2075], ["As", 0.875, 0.125, 0.2075], ["As", 0.625, 0.875, 0.2075], ["As", 0.875, 0.625, 0.2075], ["Ga", 0.0, 0.25, 0.166], ["Ga", 0.25, 0.0, 0.166], ["Ga", 0.0, 0.75, 0.166], ["Ga", 0.25, 0.5, 0.166], ["Ga", 0.5, 0.25, 0.166], ["Ga", 0.75, 0.0, 0.166], ["Ga", 0.5, 0.75, 0.166], ["Ga", 0.75, 0.5, 0.166], ["As", 0.125, 0.125, 0.1245], ["As", 0.375, 0.375, 0.1245], ["As", 0.125, 0.625, 0.1245], ["As", 0.375, 0.875, 0.1245], ["As", 0.625, 0.125, 0.1245], ["As", 0.875, 0.375, 0.1245], ["As", 0.625, 0.625, 0.1245], ["As", 0.875, 0.875, 0.1245], ["Ga", 0.0053, 0.995, 0.0807], ["Ga", 0.2417, 0.2562, 0.083], ["Ga", 0.9924, 0.5057, 0.0846], ["Ga", 0.2481, 0.7562, 0.0861], ["Ga", 0.4978, 0.0031, 0.0822], ["Ga", 0.7529, 0.2493, 0.0818], ["Ga", 0.4999, 0.4986, 0.0845], ["Ga", 0.7488, 0.7578, 0.0822], ["As", 0.0957, 0.3678, 0.0446], ["As", 0.3741, 0.1334, 0.0419], ["As", 0.147, 0.8764, 0.04], ["As", 0.3767, 0.6348, 0.0475], ["As", 0.6227, 0.3779, 0.0406], ["As", 0.8837, 0.1312, 0.0397], ["As", 0.6267, 0.8869, 0.0393], ["As", 0.885, 0.6409, 0.0417], ["Ga", 0.0245, 0.2, 0.9871], ["Ga", 0.2382, 0.0448, 0.9937], ["Ga", 0.0426, 0.7343, 0.9979], ["Ga", 0.2274, 0.5113, 0.02], ["Ga", 0.4709, 0.2835, 0.9998], ["Ga", 0.7549, 0.018, 0.9977], ["Ga", 0.5111, 0.74, 0.0045], ["Ga", 0.7402, 0.5254, 0.008], ["O", 0.4652, 0.0393, 0.6415], ["O", 0.9862, 0.5174, 0.9183], ["O", 0.5273, 0.6322, 0.5931], ["O", 0.2937, 0.222, 0.7201], ["O", 0.8636, 0.7999, 0.6631], ["O", 0.5482, 0.3842, 0.8591], ["O", 0.0603, 0.2174, 0.7059], ["O", 0.2066, 0.1217, 0.5226], ["O", 0.6893, 0.8219, 0.7127], ["O", 0.5036, 0.791, 0.5242], ["O", 0.2594, 0.2384, 0.5899], ["Si", 0.0131, 0.1565, 0.8983], ["Si", 0.2553, 0.1684, 0.8535], ["O", 0.8673, 0.3073, 0.7267], ["O", 0.0395, 0.2622, 0.4994], ["P", 0.4695, 0.776, 0.9192], ["Si", 0.1787, 0.9714, 0.6353], ["P", 0.5421, 0.904, 0.5501], ["Si", 0.1583, 0.7455, 0.8007], ["Si", 0.9767, 0.7106, 0.567], ["O", 0.5088, 0.0338, 0.7176], ["O", 0.4373, 0.4391, 0.7963], ["Si", 0.059, 0.4815, 0.5819], ["O", 0.804, 0.017, 0.8208], ["O", 0.2474, 0.6313, 0.4454], ["Si", 0.6702, 0.4733, 0.5123], ["O", 0.3672, 0.4421, 0.5944], ["Si", 0.9907, 0.9477, 0.9493], ["O", 0.6215, 0.1512, 0.5316], ["Si", 0.1173, 0.5314, 0.9352], ["Si", 0.2145, 0.6608, 0.5553], ["O", 0.7398, 0.1246, 0.7642], ["O", 0.7311, 0.0786, 0.8943], ["Si", 0.2864, 0.6271, 0.8733], ["O", 0.4019, 0.2684, 0.9492], ["O", 0.0142, 0.0136, 0.9075], ["Si", 0.6461, 0.1951, 0.7912], ["O", 0.1575, 0.8867, 0.7996], ["P", 0.384, 0.7189, 0.7639], ["O", 0.197, 0.0796, 0.6656], ["O", 0.8585, 0.5443, 0.7862], ["Si", 0.5307, 0.4248, 0.7606], ["O", 0.8928, 0.0784, 0.7216], ["O", 0.825, 0.9155, 0.7605], ["O", 0.1425, 0.1955, 0.8805], ["O", 0.3982, 0.7048, 0.8897], ["O", 0.8364, 0.2272, 0.5338], ["O", 0.7233, 0.7296, 0.7787], ["O", 0.7907, 0.6607, 0.91], ["O", 0.4627, 0.2465, 0.4886], ["Si", 0.4247, 0.9113, 0.6269], ["O", 0.9182, 0.6691, 0.5252], ["O", 0.6775, 0.0955, 0.667], ["O", 0.3322, 0.4043, 0.9971], ["O", 0.4096, 0.3795, 0.4265], ["O", 0.1874, 0.4058, 0.9373], ["O", 0.5995, 0.9065, 0.7735], ["O", 0.5977, 0.7445, 0.92], ["P", 0.8891, 0.5902, 0.4889], ["O", 0.8094, 0.6536, 0.4612], ["O", 0.1948, 0.2123, 0.9789], ["O", 0.8801, 0.892, 0.443], ["O", 0.3256, 0.0602, 0.8777], ["O", 0.6305, 0.6148, 0.5184], ["O", 0.0, 0.5448, 0.4693], ["Si", 0.18, 0.1401, 0.708], ["O", 0.3068, 0.3522, 0.6599], ["O", 0.0591, 0.4747, 0.813], ["O", 0.2321, 0.241, 0.4583], ["O", 0.1524, 0.5326, 0.5498], ["O", 0.4316, 0.9083, 0.5782], ["O", 0.9056, 0.8142, 0.5879], ["P", 0.405, 0.028, 0.9121], ["O", 0.9158, 0.1832, 0.8652], ["Si", 0.4957, 0.0064, 0.7633], ["Si", 0.1755, 0.1411, 0.568], ["O", 0.6311, 0.6453, 0.9843], ["O", 0.6115, 0.3118, 0.7684], ["Si", 0.2665, 0.3588, 0.6148], ["Si", 0.3327, 0.6054, 0.481], ["O", 0.4158, 0.7749, 0.9601], ["O", 0.7032, 0.2172, 0.8338], ["O", 0.4969, 0.2342, 0.6801], ["O", 0.9689, 0.3943, 0.5608], ["O", 0.3674, 0.953, 0.7752], ["O", 0.9764, 0.0902, 0.787], ["Si", 0.71, 0.2397, 0.5546], ["O", 0.9786, 0.2293, 0.9375], ["O", 0.4692, 0.6522, 0.4696], ["O", 0.4385, 0.734, 0.7257], ["O", 0.7687, 0.5056, 0.9573], ["O", 0.8124, 0.4855, 0.5055], ["P", 0.7089, 0.8467, 0.7566], ["O", 0.0368, 0.813, 0.9514], ["O", 0.4399, 0.7051, 0.8022], ["O", 0.0758, 0.0628, 0.4591], ["P", 0.9725, 0.5695, 0.8115], ["O", 0.0536, 0.9063, 0.6415], ["O", 0.6607, 0.3773, 0.5475], ["Si", 0.7837, 0.1282, 0.6371], ["Si", 0.3848, 0.3074, 0.6961], ["O", 0.653, 0.1127, 0.9694], ["O", 0.1962, 0.6183, 0.9091], ["O", 0.9832, 0.5962, 0.5961], ["Si", 0.6457, 0.4086, 0.8932], ["O", 0.2169, 0.6986, 0.8402], ["P", 0.9198, 0.2063, 0.7068], ["Si", 0.9704, 0.2658, 0.5402], ["O", 0.1099, 0.757, 0.5587], ["O", 0.5881, 0.5215, 0.9156], ["O", 0.1895, 0.019, 0.5912], ["O", 0.2927, 0.6605, 0.5949], ["O", 0.5105, 0.1094, 0.9099], ["P", 0.8585, 0.054, 0.7737], ["O", 0.3392, 0.5021, 0.8618], ["O", 0.0726, 0.0317, 0.98], ["O", 0.4364, 0.5949, 0.6537], ["Si", 0.5764, 0.1551, 0.4855], ["O", 0.6421, 0.788, 0.4675], ["Si", 0.7545, 0.5976, 0.759], ["Si", 0.6794, 0.6136, 0.9376], ["O", 0.8453, 0.0062, 0.6236], ["Si", 0.4175, 0.4002, 0.8415], ["Si", 0.794, 0.1197, 0.8533], ["O", 0.584, 0.4362, 0.4763], ["Si", 0.3999, 0.5741, 0.6073], ["O", 0.2284, 0.1075, 0.8122], ["O", 0.5257, 0.1144, 0.7924], ["O", 0.3382, 0.0138, 0.9498], ["O", 0.1232, 0.5892, 0.9804], ["O", 0.3576, 0.4684, 0.4937], ["O", 0.6293, 0.5305, 0.7571], ["O", 0.9226, 0.6105, 0.8518], ["Si", 0.1375, 0.1673, 0.4828], ["O", 0.1777, 0.0351, 0.74], ["O", 0.2471, 0.7075, 0.7635], ["Si", 0.2282, 0.9991, 0.7819], ["O", 0.6545, 0.2892, 0.9193], ["O", 0.659, 0.8939, 0.5686], ["O", 0.0273, 0.6898, 0.7942], ["O", 0.5175, 0.8171, 0.6438], ["O", 0.8557, 0.9508, 0.9634], ["Si", 0.8688, 0.5528, 0.8927], ["Si", 0.2752, 0.3213, 0.9619], ["O", 0.8669, 0.3737, 0.4329], ["Si", 0.4504, 0.3781, 0.4731], ["O", 0.3424, 0.2789, 0.8478], ["O", 0.7282, 0.204, 0.6006], ["O", 0.3675, 0.8655, 0.4372], ["O", 0.7796, 0.4459, 0.8794], ["O", 0.2914, 0.8832, 0.6404], ["Si", 0.7651, 0.7257, 0.685], ["P", 0.5688, 0.7122, 0.4932], ["O", 0.4603, 0.9045, 0.9012], ["O", 0.8847, 0.2015, 0.6611], ["O", 0.8106, 0.6297, 0.7167], ["O", 0.4449, 0.4104, 0.7228], ["Si", 0.5467, 0.679, 0.6387], ["O", 0.298, 0.6827, 0.5186], ["O", 0.6757, 0.6581, 0.6563], ["Si", 0.6456, 0.1486, 0.9241], ["O", 0.038, 0.1808, 0.5715], ["Si", 0.5395, 0.1, 0.6764], ["Si", 0.917, 0.8855, 0.629], ["O", 0.6773, 0.2067, 0.4576], ["O", 0.5296, 0.0288, 0.4712], ["O", 0.1369, 0.4209, 0.6159]]}, "structure_after_r2scan": {"lattice_angstrom": [[11.336, 0.0, 0.0], [0.0, 11.336, 0.0], [0.0, 0.0, 34.147]], "sites_fractional": [["Ga", 0.9874, 0.9778, 0.4208], ["Ga", 0.2712, 0.268, 0.4111], ["Ga", 0.9672, 0.4791, 0.4145], ["Ga", 0.2689, 0.7594, 0.4127], ["Ga", 0.4705, 0.9731, 0.4218], ["Ga", 0.7646, 0.256, 0.4183], ["Ga", 0.4893, 0.4796, 0.3931], ["Ga", 0.7556, 0.7953, 0.4345], ["As", 0.125, 0.3817, 0.3749], ["As", 0.3791, 0.1193, 0.3745], ["As", 0.1207, 0.8684, 0.3754], ["As", 0.3768, 0.633, 0.3665], ["As", 0.6413, 0.3639, 0.3687], ["As", 0.879, 0.119, 0.3774], ["As", 0.628, 0.8747, 0.3795], ["As", 0.8729, 0.6303, 0.3731], ["Ga", 0.9992, 0.2479, 0.3344], ["Ga", 0.2456, 0.9971, 0.3341], ["Ga", 0.9994, 0.748, 0.3324], ["Ga", 0.2461, 0.4994, 0.3307], ["Ga", 0.4987, 0.2448, 0.3314], ["Ga", 0.7512, 0.9999, 0.3352], ["Ga", 0.5119, 0.7579, 0.3316], ["Ga", 0.7568, 0.5065, 0.3312], ["As", 0.125, 0.125, 0.2905], ["As", 0.375, 0.375, 0.2905], ["As", 0.125, 0.625, 0.2905], ["As", 0.375, 0.875, 0.2905], ["As", 0.625, 0.125, 0.2905], ["As", 0.875, 0.375, 0.2905], ["As", 0.625, 0.625, 0.2905], ["As", 0.875, 0.875, 0.2905], ["Ga", 0.0, 0.0, 0.249], ["Ga", 0.25, 0.25, 0.249], ["Ga", 0.0, 0.5, 0.249], ["Ga", 0.25, 0.75, 0.249], ["Ga", 0.5, 0.0, 0.249], ["Ga", 0.75, 0.25, 0.249], ["Ga", 0.5, 0.5, 0.249], ["Ga", 0.75, 0.75, 0.249], ["As", 0.125, 0.375, 0.2075], ["As", 0.375, 0.125, 0.2075], ["As", 0.125, 0.875, 0.2075], ["As", 0.375, 0.625, 0.2075], ["As", 0.625, 0.375, 0.2075], ["As", 0.875, 0.125, 0.2075], ["As", 0.625, 0.875, 0.2075], ["As", 0.875, 0.625, 0.2075], ["Ga", 0.0, 0.25, 0.166], ["Ga", 0.25, 0.0, 0.166], ["Ga", 0.0, 0.75, 0.166], ["Ga", 0.25, 0.5, 0.166], ["Ga", 0.5, 0.25, 0.166], ["Ga", 0.75, 0.0, 0.166], ["Ga", 0.5, 0.75, 0.166], ["Ga", 0.75, 0.5, 0.166], ["As", 0.125, 0.125, 0.1245], ["As", 0.375, 0.375, 0.1245], ["As", 0.125, 0.625, 0.1245], ["As", 0.375, 0.875, 0.1245], ["As", 0.625, 0.125, 0.1245], ["As", 0.875, 0.375, 0.1245], ["As", 0.625, 0.625, 0.1245], ["As", 0.875, 0.875, 0.1245], ["Ga", 0.0036, 0.9951, 0.0807], ["Ga", 0.2424, 0.2546, 0.0828], ["Ga", 0.9935, 0.5035, 0.0843], ["Ga", 0.2492, 0.755, 0.0854], ["Ga", 0.4975, 0.0025, 0.082], ["Ga", 0.7512, 0.2501, 0.0814], ["Ga", 0.4997, 0.4975, 0.0839], ["Ga", 0.7486, 0.7556, 0.082], ["As", 0.0918, 0.3606, 0.0444], ["As", 0.3696, 0.1272, 0.041], ["As", 0.1398, 0.8709, 0.0393], ["As", 0.3727, 0.6291, 0.046], ["As", 0.6179, 0.3739, 0.0389], ["As", 0.8798, 0.1279, 0.0389], ["As", 0.6225, 0.8808, 0.039], ["As", 0.8815, 0.6356, 0.0408], ["Ga", 0.0169, 0.1882, 0.9849], ["Ga", 0.2291, 0.0335, 0.9938], ["Ga", 0.0353, 0.7259, 0.9968], ["Ga", 0.222, 0.5044, 0.0191], ["Ga", 0.4628, 0.2777, 0.9988], ["Ga", 0.7491, 0.0095, 0.998], ["Ga", 0.5075, 0.7334, 0.0034], ["Ga", 0.7362, 0.5212, 0.0062], ["O", 0.4336, 0.0191, 0.6452], ["O", 0.9737, 0.5014, 0.9177], ["O", 0.4985, 0.6172, 0.5951], ["O", 0.2654, 0.2075, 0.7184], ["O", 0.8348, 0.7754, 0.6586], ["O", 0.5315, 0.3698, 0.859], ["O", 0.0314, 0.2007, 0.7085], ["O", 0.1977, 0.1057, 0.5227], ["O", 0.6727, 0.8032, 0.7118], ["O", 0.5012, 0.7806, 0.533], ["O", 0.2406, 0.22, 0.5905], ["Si", 1.0, 0.1429, 0.8963], ["Si", 0.2417, 0.1513, 0.8516], ["O", 0.8332, 0.2815, 0.7274], ["O", 0.023, 0.2319, 0.4955], ["P", 0.4576, 0.7613, 0.9174], ["Si", 0.1492, 0.9552, 0.6358], ["P", 0.5118, 0.9089, 0.5564], ["Si", 0.143, 0.7224, 0.7993], ["Si", 0.955, 0.7018, 0.5626], ["O", 0.4935, 0.0232, 0.7195], ["O", 0.4233, 0.4249, 0.7955], ["Si", 0.0413, 0.469, 0.5759], ["O", 0.7869, 0.9998, 0.8216], ["O", 0.2482, 0.6319, 0.4461], ["Si", 0.6637, 0.4683, 0.5124], ["O", 0.3434, 0.4264, 0.5929], ["Si", 0.9806, 0.9369, 0.9482], ["O", 0.6064, 0.1471, 0.5309], ["Si", 0.1043, 0.5173, 0.9351], ["Si", 0.1958, 0.6525, 0.5542], ["O", 0.7165, 0.0974, 0.7644], ["O", 0.7187, 0.0669, 0.8943], ["Si", 0.272, 0.611, 0.8728], ["O", 0.3919, 0.2574, 0.948], ["O", 0.0002, 0.0005, 0.9057], ["Si", 0.6246, 0.1714, 0.7912], ["O", 0.1384, 0.8634, 0.7965], ["P", 0.3719, 0.6915, 0.7652], ["O", 0.1598, 0.0673, 0.6647], ["O", 0.8429, 0.5219, 0.7839], ["Si", 0.5108, 0.4013, 0.7589], ["O", 0.8667, 0.0542, 0.7204], ["O", 0.8037, 0.8906, 0.7624], ["O", 0.1285, 0.1807, 0.8778], ["O", 0.3845, 0.6871, 0.8891], ["O", 0.8221, 0.2092, 0.5324], ["O", 0.7018, 0.7023, 0.7766], ["O", 0.7787, 0.6457, 0.9059], ["O", 0.4543, 0.247, 0.4879], ["Si", 0.3925, 0.8909, 0.631], ["O", 0.8963, 0.6735, 0.5194], ["O", 0.6504, 0.0831, 0.6648], ["O", 0.3252, 0.396, 0.9957], ["O", 0.4029, 0.3792, 0.4265], ["O", 0.1752, 0.3922, 0.9371], ["O", 0.5783, 0.8806, 0.7724], ["O", 0.5862, 0.7315, 0.9163], ["P", 0.873, 0.5885, 0.4843], ["O", 0.7888, 0.6431, 0.4552], ["O", 0.1867, 0.2009, 0.9786], ["O", 0.8795, 0.8853, 0.4442], ["O", 0.3145, 0.0485, 0.8769], ["O", 0.627, 0.6083, 0.5218], ["O", 0.9879, 0.5502, 0.4659], ["Si", 0.1517, 0.1244, 0.708], ["O", 0.2791, 0.3407, 0.6589], ["O", 0.0433, 0.4454, 0.8079], ["O", 0.2253, 0.2351, 0.4595], ["O", 0.1366, 0.5244, 0.5453], ["O", 0.3966, 0.8876, 0.5828], ["O", 0.8818, 0.8021, 0.5845], ["P", 0.392, 0.0128, 0.9114], ["O", 0.9018, 0.1698, 0.8632], ["Si", 0.4773, 0.9847, 0.7641], ["Si", 0.1597, 0.1222, 0.5678], ["O", 0.6282, 0.6416, 0.982], ["O", 0.5811, 0.281, 0.7662], ["Si", 0.2424, 0.3437, 0.6134], ["Si", 0.3309, 0.6088, 0.4826], ["O", 0.4091, 0.7618, 0.9589], ["O", 0.6875, 0.2012, 0.8323], ["O", 0.4684, 0.2189, 0.6786], ["O", 0.9592, 0.378, 0.5535], ["O", 0.3482, 0.9302, 0.7733], ["O", 0.956, 0.0664, 0.785], ["Si", 0.6983, 0.23, 0.554], ["O", 0.9682, 0.2169, 0.9353], ["O", 0.468, 0.6597, 0.4737], ["O", 0.4294, 0.7009, 0.7272], ["O", 0.7608, 0.4971, 0.9553], ["O", 0.8037, 0.481, 0.5019], ["P", 0.6885, 0.8219, 0.7561], ["O", 0.0277, 0.8024, 0.9502], ["O", 0.4249, 0.6837, 0.8039], ["O", 0.0897, 0.0424, 0.4553], ["P", 0.9591, 0.5421, 0.8089], ["O", 0.025, 0.8875, 0.64], ["O", 0.6575, 0.3709, 0.547], ["Si", 0.7605, 0.1129, 0.6364], ["Si", 0.3572, 0.2927, 0.6949], ["O", 0.645, 0.1023, 0.9698], ["O", 0.1816, 0.6035, 0.9083], ["O", 0.9587, 0.581, 0.5887], ["Si", 0.6294, 0.3944, 0.893], ["O", 0.2015, 0.6816, 0.8395], ["P", 0.8916, 0.1834, 0.7074], ["Si", 0.9572, 0.245, 0.5367], ["O", 0.0893, 0.7472, 0.5561], ["O", 0.5756, 0.5085, 0.9156], ["O", 0.1683, 0.0003, 0.5915], ["O", 0.2635, 0.6445, 0.5957], ["O", 0.4999, 0.0908, 0.9105], ["P", 0.8356, 0.0294, 0.7749], ["O", 0.3217, 0.4851, 0.8606], ["O", 0.0636, 0.0215, 0.9777], ["O", 0.4039, 0.5737, 0.6546], ["Si", 0.5673, 0.1546, 0.4845], ["O", 0.6422, 0.7952, 0.4776], ["Si", 0.7381, 0.5716, 0.7567], ["Si", 0.6695, 0.6034, 0.9354], ["O", 0.8199, 0.9898, 0.6232], ["Si", 0.4018, 0.3846, 0.8405], ["Si", 0.7789, 0.1064, 0.8531], ["O", 0.5772, 0.437, 0.476], ["Si", 0.3711, 0.5577, 0.6078], ["O", 0.2136, 0.0842, 0.8113], ["O", 0.5079, 0.0863, 0.7955], ["O", 0.3255, 0.9993, 0.9489], ["O", 0.1124, 0.5779, 0.9796], ["O", 0.3544, 0.4708, 0.4942], ["O", 0.6159, 0.5, 0.7545], ["O", 0.9129, 0.5805, 0.8497], ["Si", 0.1347, 0.1497, 0.4817], ["O", 0.1591, 0.0165, 0.7388], ["O", 0.2352, 0.6812, 0.7634], ["Si", 0.2099, 0.9774, 0.7804], ["O", 0.6374, 0.2756, 0.9191], ["O", 0.6221, 0.9133, 0.5796], ["O", 0.0139, 0.6632, 0.7921], ["O", 0.4842, 0.7961, 0.6483], ["O", 0.8465, 0.9403, 0.963], ["Si", 0.8559, 0.5328, 0.8917], ["Si", 0.2661, 0.3106, 0.9616], ["O", 0.8657, 0.37, 0.4303], ["Si", 0.4438, 0.3789, 0.4731], ["O", 0.3278, 0.2619, 0.8444], ["O", 0.7137, 0.1941, 0.5999], ["O", 0.3648, 0.8644, 0.4347], ["O", 0.7639, 0.4275, 0.8785], ["O", 0.2585, 0.8662, 0.6447], ["Si", 0.7413, 0.704, 0.6835], ["P", 0.5648, 0.7133, 0.5002], ["O", 0.4424, 0.8885, 0.8988], ["O", 0.8618, 0.183, 0.6613], ["O", 0.7923, 0.6085, 0.7144], ["O", 0.4203, 0.3926, 0.7221], ["Si", 0.5147, 0.6593, 0.6414], ["O", 0.2881, 0.681, 0.5204], ["O", 0.6445, 0.6359, 0.6578], ["Si", 0.633, 0.1352, 0.9245], ["O", 0.0226, 0.1636, 0.5692], ["Si", 0.5145, 0.0855, 0.677], ["Si", 0.8894, 0.8679, 0.6267], ["O", 0.6709, 0.2095, 0.4582], ["O", 0.5222, 0.031, 0.4681], ["O", 0.114, 0.408, 0.6113]]}, "definitions": "The barrier for holes is the channel's valence edge less the insulator's, and that for electrons is the insulator's conduction edge less the channel's. By our own rule, the glass's valence edge passes over one filled level for every 20 anions, which in oxides usually puts it 0.2 to 0.7 eV under the highest, and with nitrogen can put it further. Its conduction edge passes over up to as many empty levels that are spread over fewer than ten atoms.", "run_times": ["r²SCAN and HSE06 on the channel's crystal in our DFT code (8 atoms): 46 s on 16 vCPUs (Intel Xeon).", "melt, quench and vibrations of the glass with PET-MAD, 6 runs (124 atoms): 1,257 to 6,115 s each on 4 vCPUs (AMD EPYC, Intel Xeon).", "r²SCAN relaxation of the glass in our DFT code, 6 runs (124 atoms): 129 to 330 s each on 16 vCPUs (AMD EPYC, Intel Xeon).", "levels of the glass in our DFT code, once with HSE06 and twice with dielectric-dependent PBE0, 6 runs (124 atoms): 301 to 378 s each on 16 vCPUs (AMD EPYC).", "melt and quench of the insulator on the channel with PET-MAD, 10 runs (255 atoms): 1,343 to 5,840 s each on 16 vCPUs (AMD EPYC).", "r²SCAN relaxation of the stack in our DFT code, 10 runs (255 atoms): 295 to 1,275 s each on 16 vCPUs (AMD EPYC, Intel Xeon)."]}